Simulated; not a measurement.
{"formula": "SrFeSbO5", "space_group": "C2/c", "property": "altermagnetism and spin splitting", "method": {"name": "r²SCAN+U (U = 2.5 eV on Fe)", "program": "dft", "known_error": "Its classing of a given order agreed with a second analysis for all 137 antiferromagnets in our tests, so it is as sure as the calculated order and structure."}, "notes": ["In the calculated order, spins are opposed in all of the Fe–Fe pairs at 4.10 Å and in none at 5.10 Å. The real crystal's pattern can be another.", "The values leave out spin–orbit coupling.", "The remaining notes are on the crystal's structure and ground state.", "In our tests on oxides, the gap in r²SCAN with a U missed measured ones by 0.5 eV on average, and was about as often too wide as too narrow.", "r²SCAN+U can choose the wrong magnetic order, or give one to a crystal that really has none."], "structure": {"cell": {"a": 6.887, "b": 9.395, "c": 7.4, "beta": 113.45}, "sites": [["Sr", "4e", 0, 0.3328, 0.25], ["Fe", "4e", 0, 0.6869, 0.25], ["Sb", "4a", 0, 0, 0], ["O", "4e", 0, 0.0696, 0.25], ["O", "8f", 0.0979, 0.1963, 0.5974], ["O", "8f", 0.1994, 0.4416, 0.9185]], "relaxed_in": "r²SCAN+U (U = 2.5 eV on Fe)", "starting_structure": "a calculated one from the Alexandria database"}, "values": {"is_altermagnet": false, "largest_spin_moment_within_a_sphere_μB": 3.79}, "ground_state": {"method": "r²SCAN+U", "program": "dft", "energy_above_hull_meV_per_atom": 18, "magnetic_order": "antiferromagnetic"}, "notes_on_the_results": {"notes": ["It isn't an altermagnet, since a translation takes one spin's atoms to the other's, which makes the two spins' bands the same at every k-point. None of the orders that were searched is one."]}}